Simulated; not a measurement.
{"formula": "Sc2PuI6", "space_group": "C2/m", "property": "refractive index and optical absorption", "method": {"name": "r²SCAN+rVV10 by independent particles, moved to HSE06's gap, without excitons, local fields, phonons or spin–orbit coupling", "program": "dft"}, "notes": ["The remaining notes are on the crystal's structure and ground state.", "A partly filled 5f shell has several states in r²SCAN, and a calculation can end in one that is up to 0.1 eV per atom above the lowest, with another gap and another ranking of the magnetic orders.", "r²SCAN puts the filled 5f levels of plutonium too high and the empty ones too low, so the real gap may be much wider than r²SCAN's, as it was by 1.5 to 2 eV in our tests of three dioxides.", "The ground state's band edges weren't searched for again with spin–orbit coupling, so its gap with that may be too wide. The ground state's two gaps alone don't show whether spin–orbit coupling has inverted the bands.", "r²SCAN+rVV10 can choose the wrong magnetic order, or give one to a crystal that really has none."], "caution": "Some of these results are doubtful; see the notes after them.", "values": {"refractive_index_at_589_nm": null, "onset_of_direct_absorption_at_1_per_μm_eV": null}, "structure": {"cell": {"a": 16.379, "b": 4.037, "c": 10.239, "beta": 111.97}, "sites": [["Sc", "4i", 0.3499, 0, 0.6972], ["Pu", "2a", 0, 0, 0], ["I", "4i", 0.0234, 0, 0.3201], ["I", "4i", 0.2939, 0, 0.3715], ["I", "4i", 0.3483, 0, 0.9786]], "relaxed_in": "r²SCAN+rVV10", "starting_structure": "a calculated one from the Alexandria database"}, "ground_state": {"method": "r²SCAN+rVV10", "program": "dft", "energy_above_hull_meV_per_atom": 9, "magnetic_order": "antiferromagnetic", "kind_of_order_is_decided_in_this_method": false}, "notes_on_the_results": {"notes": ["The unshifted direct gap is under 0.15 eV. The dipoles grow as one over that gap, and a shift doesn't shrink them, so the absorption near the edge can be far too high. So none of the figures in these notes is given as a value.", "Optical spectrum by independent particles, in the DFT code with r²SCAN+rVV10, without excitons, local fields, phonons or spin–orbit coupling. Every transition is moved up by 0.43 eV, which makes the least direct gap 0.56 eV, as in HSE06. The band gap in HSE06 is 0.50 eV, and without phonons nothing is absorbed between the two.", "The transition across r²SCAN+rVV10's least direct gap is weak: its Kane energy 2|p|²/m is 0.03 eV, as a mean over polarisations. No transition at that point up to 3.0 eV higher has a mean Kane energy of 1 eV.", "Averaged over polarisations, absorption reaches 1 per μm (10⁴ cm⁻¹) at 0.57 eV, which is 0.07 eV above the band gap of 0.50 eV, and 10 per μm at 1.05 eV. At 589 nm (2.10 eV) it is 29 per μm.", "Some polarisation reaches 1 per μm at 0.56 eV, and at 0.82 eV all of them do, a spread of 0.25 eV. The first polarisation lies along b and the last at 29° from c, 90° apart.", "Up to 8 eV, the mean ε₂, smoothed by 0.1 eV, has peaks of 14 at 1.3 eV, 1.1 at 2.7 eV and 1.2 at 3.3 eV.", "With the ions held, the mean permittivity is 10.49 in the static limit, for a long-wave index of 3.24 and a birefringence of 1.279. At 589 nm the mean refractive index is 1.26 (1.41 at 46° from c, 0.91 along b and 2.25 at 24° from a), with a birefringence of 1.337. That photon's energy lies above the direct gap, so the index there is the real part of a complex one, and can change fast with the wavelength. The mean index rises by 0.1767 from 656 to 486 nm, for an Abbe number of 1.2, which doesn't count, since the crystal absorbs at or near those wavelengths.", "Sunlight (AM1.5G) offers 66.7 mA/cm² above the band gap of 0.50 eV, of which a film 500 nm thick on a mirror, with no reflection at its front, absorbs 62.5 by direct transitions. With only the radiative loss of a perfect absorber with that gap, the film's efficiency would be 13.7%.", "The shift exceeds the gap that it corrects, so the strength of the absorption near the edge is uncertain. In a magnet one shift for all transitions is crude, and those within an ion's own shell, which colour many such crystals, are missing. Local fields would lower the index and the absorption most for light polarised perpendicular to its layers. With Pu, spin–orbit coupling could lower the edge by anything from almost nothing to about 1.2 eV, and no value from this spectrum is corrected for that. If p, d or f levels of Pu and I form a band edge, spin–orbit coupling mixes them, which can brighten a weak or forbidden transition, though not one that parity forbids, and can shrink the spread between polarisations. r²SCAN+rVV10 misplaces the f levels of Pu, so the transitions from or to them are unreliable.", "The remaining notes are on the crystal's structure and ground state.", "The ground state's moments on plutonium are the spins alone, without the orbital moments that spin–orbit coupling brings. The real moments on plutonium, and their order, may be quite different, or they may vanish.", "The magnetic order is undecided, since the lowest states are too close to rank with confidence."], "on_the_method": {"known_error": "Our tests don't cover a spectrum that fails its checks."}}, "run_times": {"this_property": ["HSE06 single point with band energies, 2 runs (18 atoms, 12 k-points, spin-polarised): 30 min (bands at 5 k-points) and 39 min (bands at 4 k-points) on 16 vCPUs.", "HSE06 single point with band energies (18 atoms, 12 k-points, bands at 4 k-points, spin-polarised): 6.7 min on 32 vCPUs (AMD EPYC).", "PBEsol+U single point, 2 runs (18 atoms, 12 k-points, spin-polarised): 39 s to 5.6 min each on 4 vCPUs (Intel Xeon).", "PBEsol+U search for the lowest filling of the orbitals (18 atoms, 12 k-points, spin-polarised, light settings): 2.3 min on 4 vCPUs (Intel Xeon).", "r²SCAN+rVV10 single point with independent-particle optics, 2 runs (18 atoms, 144 k-points, spin-polarised): 6.5 min (1 k-point for the optics, 69 empty bands) and 57 min (151 empty bands, k·p interpolation between the k-points) on 16 vCPUs.", "Together these used 39 vCPU-hours."]}}